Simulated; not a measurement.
{"formula": "Ga2(HPO3)3", "space_group": "P6_3/m", "property": "band gap under pressure", "method": {"name": "r²SCAN, from cells of slightly less and more volume with the shape and atoms relaxed, at 0 K", "program": "dft", "known_error": "In our tests of r²SCAN on nine mostly stiff crystals without moments, the gap's dE/d ln V was on average 1.0 eV from the measured one and its dE/dP 7 meV per GPa, though a soft crystal's error per GPa can be many times that."}, "notes": ["The remaining notes are on the crystal's structure and ground state.", "The gap in r²SCAN is typically 20 to 30% too narrow, by our tests."], "caution": "Some of these results are doubtful; see the notes after them.", "structure": {"cell": {"a": 7.942, "c": 7.253}, "sites": [["Ga", "4f", "1/3", "2/3", 0.0504], ["H", "6h", 0.0262, 0.1829, 0.25], ["P", "6h", 0.3568, 0.0475, 0.25], ["O", "6h", 0.1297, 0.5188, 0.25], ["O", "12i", 0.1642, 0.7317, 0.5739]], "relaxed_in": "r²SCAN", "starting_structure": "a measured one from the Crystallography Open Database"}, "values": {"gap_slope_with_pressure_meV_per_GPa": null, "gap_slope_with_log_volume_eV": null, "least_direct_gap_slope_with_log_volume_eV": -1.32, "hydrostatic_bulk_modulus_GPa": 30.1}, "ground_state": {"method": "r²SCAN", "program": "dft", "energy_above_hull_meV_per_atom": 0, "band_gap_eV": 6.35, "magnetic_order": "none"}, "notes_on_the_results": {"notes": ["With 2% less and more volume (steps of 0.02 in ln V), and the shape and atoms relaxed, the pressure changes by +0.61 and −0.59 GPa, which is a bulk modulus of 30.1 GPa. Each 1% of volume changes a by 0.46% and c by 0.09%.", "The r²SCAN gap changes by +35 meV when squeezed and by −45 meV when stretched. Those make no single slope, as the top of the valence bands moves to another k-point when squeezed. The squeezed side alone gives a dE/d ln V of −1.76 eV and the stretched side −2.23, and neither counts as a result.", "The least direct gap changes by +26 meV when squeezed and by −27 meV when stretched, so its dE/d ln V is −1.32 eV and its dE/dP is 43.8 meV per GPa."]}, "run_times": {"this_property": ["r²SCAN relaxation in a fixed cell, 5 runs (34 atoms, 5×5×5 k-mesh): from 11 s (2 steps) to 20 s (7 steps) on 16 vCPUs (AMD EPYC), summing to 79 s.", "r²SCAN single point with band energies, 3 runs (34 atoms, 36 k-points, bands at 23 k-points): 8 to 10 s each on 16 vCPUs (AMD EPYC), summing to 27 s.", "Together these used 28 vCPU-minutes."]}}